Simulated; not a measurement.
{"formula": "Sc2Mg2PdPt2Zn", "space_group": "P-4m2", "property": "optical response and colour of a metal", "method": {"name": "r²SCAN", "program": "dft", "known_error": "In our tests on 21 metals, its reflectance near 633 nm missed the measured one by 4 percentage points in the median, but by 19 to 28 in copper, TiN and AuAl₂, and in an earlier test by 38 in VN."}, "notes": ["The spectrum is that of independent particles, without local fields or spin–orbit coupling. The free electrons' damping isn't calculated, but taken as 0.1 eV. The transitions between bands are smeared by 0.1 eV, and their lifetimes, which would smooth peaks and dips, are left out.", "A reflectance is a flat surface's at normal incidence, and the colour is that of its mirror reflection in daylight. They and ε are means over polarisations. The film is free-standing and has that mean ε, and the sunlight is AM1.5G. The sphere is far smaller than the wavelength, and a value for a range is a mean over photon energy.", "The lowest plasmon is taken as the first energy at which ε₁ rises through zero with an ε₂ under 2, or under 5 if that zero is sharp. The strongest peak of energy loss can lie far higher. Over 8 eV ε₁ often grazes zero, so the plasmon can be many eV wide, and another zero could have counted. Its energy hasn't been tested against measurement."], "structure": {"cell": {"a": 4.555, "c": 6.493}, "sites": [["Sc", "2g", 0, 0.5, 0.2454], ["Mg", "2g", 0, 0.5, 0.7507], ["Pd", "1a", 0, 0, 0], ["Pt", "1b", 0.5, 0.5, 0], ["Pt", "1d", 0, 0, 0.5], ["Zn", "1c", 0.5, 0.5, 0.5]], "relaxed_in": "r²SCAN", "starting_structure": "a calculated one from the Open Quantum Materials Database"}, "values": {"unscreened_plasma_energy_of_free_electrons_eV": 5.56, "polarisation_of_plasmon_and_onset": "none, as they are those of the mean ε", "lowest_plasmon_eV": 12.44, "interband_onset_eV": null, "reflectance_percent": {"450 nm": 38, "550 nm": 49, "633 nm": 70, "650 nm": 72}, "permittivity_at_633_nm": {"ε1": -8.9, "ε2": 6.9}, "interband_ε2": {"0.5 eV": 109, "0.75 eV": 51, "1 eV": 28, "1.25 eV": 16, "1.5 eV": 11, "2 eV": 6.2, "3 eV": 7.9, "5 eV": 8.4}, "plasmonic_quality_−ε1/ε2_at_633_nm": 1.3, "colour_CIELAB": {"L*": 78, "a*": 11, "b*": 17, "C*": 20}, "sunlight_absorbed_by_an_opaque_piece_percent": 31, "daylight_through_a_10_nm_film_percent": 50, "width_of_hyperbolic_range_eV": 0.0, "absorption_of_a_small_sphere_in_water_um2_per_um3": {"400 to 700 nm": 30, "700 to 1350 nm": 3.6}, "mean_interband_ε2_from_800_to_2500_nm": 36}, "ground_state": {"method": "r²SCAN", "program": "dft", "energy_above_hull_meV_per_atom": 35, "magnetic_order": "none"}, "notes_on_the_results": {"notes": ["The free electrons' plasma energy is 5.56 eV (5.5 across c and 5.7 along c). The mean ε₁ first rises through zero at 2.77 eV, but with an ε₂ of 7.6 that is too damped to count as a plasmon. The lowest zero that is sharp, or has little loss, is the plasmon at 12.44 eV.", "Up to 8 eV, the mean ε₂ of the transitions between bands has local peaks of 9.1 at 3.6 eV and 9.2 at 5.4 eV. It is already over 1 at 0.3 eV, the lowest energy that is looked at, so no onset is given. A clear window, in which it stays under 1 just above the plasmon, is looked for only where the plasmon lies under 5 eV.", "Between 0.5 and 5 eV, a small sphere of it in water absorbs with its most prominent peak at 2.24 eV, where its cross-section for each volume is 39 μm² per μm³ and ε is −3.2 + 6.1i for the polarisation that absorbs most. By 5 eV that cross-section has risen further, to 48. The sphere's plasmon needs ε₁ near −3.5 and a small ε₂.", "From 3.81 eV to 4.21 eV, ε₁ is negative for one polarisation and positive for another, and that is the widest of several such stretches. But to count as hyperbolic it has to be larger in size than ε₂ in both, and no such range is 0.05 eV wide. Within that stretch it comes nearest at 4.10 eV, where ε is 0.37 + 7.6i across c and −0.39 + 7.9i along c."]}, "run_times": {"this_property": ["r²SCAN single point with independent-particle optics (8 atoms, 490 k-points, 245-point k-mesh for the optics, 123 bands, k·p interpolation between the k-points): 71 s on 4 vCPUs (AMD EPYC)."]}}